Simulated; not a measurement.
{"series": "Ga0.75Sc0.25N with n Y on cation sites, in a cell of 48 formula units, stress-free", "what_changes": "the number n", "about": "These values are gathered from the members' own records, and the series may have further members that aren't given here. A pair of members is compared in the methods that have both. The methods disagree on it if two put it in opposite orders, each by more than any stated margin, and it's otherwise too close to tell if one is within that margin. Signs are counted likewise. A percentage is null where the mean size is within the margin. Agreement between methods doesn't show that they're right.", "quantities": [{"quantity": "the rock salt phase's energy over the wurtzite phase's, in meV per formula unit", "methods_and_checks": ["DFT, from structures that the learned potential PET-MAD proposed. Each semilocal functional has its own relaxations, and any other method is a single point on those of r²SCAN+rVV10. Rock salt's cations are always quasi-random. The nearest checks against measurements follow, for r²SCAN+rVV10. The dopant's share past which rock salt is lower than wurtzite, against where it first appears in films: 33% off on 4 values (mark 25%). This missed our marks. It's 49% against 35 to 40% in AlScN, 37% against 58% in ZnMgO, and 19% against 30% in AlCrN."], "members": [{"member": "n = 0 (Ga36Sc12N48)", "r²SCAN+rVV10": 472.4, "r²SCAN": 528.8, "PBEsol": 446.8, "LDA": 443.6, "HSE06": 536.8}, {"member": "n = 1 (Ga35Sc12YN48)", "r²SCAN+rVV10": 455.2, "r²SCAN": 511.1, "PBEsol": 428.8, "LDA": 425.5, "HSE06": 518.6}, {"member": "n = 2 (Ga34Sc12Y2N48)", "r²SCAN+rVV10": 442.3, "r²SCAN": 497.9, "PBEsol": 413.8, "LDA": 410.3, "HSE06": 504.8}, {"member": "n = 4 (Ga32Sc12Y4N48)", "r²SCAN+rVV10": 391.1, "r²SCAN": 444.6, "PBEsol": 363.9, "LDA": 359.0, "HSE06": 451.9}, {"member": "n = 6 (Ga30Sc12Y6N48)", "r²SCAN+rVV10": 349.0, "r²SCAN": 398.1, "PBEsol": 321.6, "LDA": 316.5, "HSE06": 407.3}, {"member": "n = 8 (Ga28Sc12Y8N48)", "r²SCAN+rVV10": 280.6, "r²SCAN": 330.2, "PBEsol": 255.6, "LDA": 246.3, "HSE06": 339.3}], "agreement": {"margin": 2.0, "all methods": {"on_each_member's_sign": {"agree": 6, "disagree": 0}, "on_each_pair's_order": {"agree": 15, "disagree": 0}}, "r²SCAN against r²SCAN+rVV10": {"on_each_member's_sign": {"agree": 6, "disagree": 0}, "on_each_pair's_order": {"agree": 15, "disagree": 0}, "mean_difference": 53.3, "mean_absolute_difference_as_percent_of_the_mean_size": 13.4, "mean_absolute_difference_in_changes_between_members_as_percent_of_their_mean_size": 4.3}, "PBEsol against r²SCAN+rVV10": {"on_each_member's_sign": {"agree": 6, "disagree": 0}, "on_each_pair's_order": {"agree": 15, "disagree": 0}, "mean_difference": -26.7, "mean_absolute_difference_as_percent_of_the_mean_size": 6.7, "mean_absolute_difference_in_changes_between_members_as_percent_of_their_mean_size": 1.8}, "LDA against r²SCAN+rVV10": {"on_each_member's_sign": {"agree": 6, "disagree": 0}, "on_each_pair's_order": {"agree": 15, "disagree": 0}, "mean_difference": -31.6, "mean_absolute_difference_as_percent_of_the_mean_size": 7.9, "mean_absolute_difference_in_changes_between_members_as_percent_of_their_mean_size": 2.7}, "HSE06 against r²SCAN+rVV10": {"on_each_member's_sign": {"agree": 6, "disagree": 0}, "on_each_pair's_order": {"agree": 15, "disagree": 0}, "mean_difference": 61.3, "mean_absolute_difference_as_percent_of_the_mean_size": 15.4, "mean_absolute_difference_in_changes_between_members_as_percent_of_their_mean_size": 3.5}}}, {"quantity": "the wurtzite phase's gap, in eV", "methods_and_checks": ["DFT, from structures that the learned potential PET-MAD proposed. Each semilocal functional has its own relaxations, and any other method is a single point on those of r²SCAN+rVV10. The gap counts a defect's level. The nearest checks against measurements follow. The HSE06 gap, against AlScN, AlBN, AlYN and ZnMgO films: 12% off on 13 values (mark 10%); the changes are 39% off; 7 of 8 go the right way. This missed our marks."], "members": [{"member": "n = 0 (Ga36Sc12N48)", "r²SCAN+rVV10": 2.83, "r²SCAN": 2.83, "PBEsol": 2.38, "LDA": 2.59, "HSE06": 3.66}, {"member": "n = 1 (Ga35Sc12YN48)", "r²SCAN+rVV10": 2.8, "r²SCAN": 2.81, "PBEsol": 2.36, "LDA": 2.56, "HSE06": 3.62}, {"member": "n = 2 (Ga34Sc12Y2N48)", "r²SCAN+rVV10": 2.79, "r²SCAN": 2.8, "PBEsol": 2.35, "LDA": 2.54, "HSE06": 3.6}, {"member": "n = 4 (Ga32Sc12Y4N48)", "r²SCAN+rVV10": 2.69, "r²SCAN": 2.71, "PBEsol": 2.27, "LDA": 2.44, "HSE06": 3.49}, {"member": "n = 6 (Ga30Sc12Y6N48)", "r²SCAN+rVV10": 2.63, "r²SCAN": 2.65, "PBEsol": 2.21, "LDA": 2.36, "HSE06": 3.41}, {"member": "n = 8 (Ga28Sc12Y8N48)", "r²SCAN+rVV10": 2.58, "r²SCAN": 2.6, "PBEsol": 2.16, "LDA": 2.3, "HSE06": 3.37}], "agreement": {"margin": 0.03, "all methods": {"on_each_member's_sign": {"agree": 6, "disagree": 0}, "on_each_pair's_order": {"agree": 12, "disagree": 0, "too_close_to_tell": 3}}, "r²SCAN against r²SCAN+rVV10": {"on_each_member's_sign": {"agree": 6, "disagree": 0}, "on_each_pair's_order": {"agree": 12, "disagree": 0, "too_close_to_tell": 3}, "mean_difference": 0.0133, "mean_absolute_difference_as_percent_of_the_mean_size": 0.5, "mean_absolute_difference_in_changes_between_members_as_percent_of_their_mean_size": 7.5}, "PBEsol against r²SCAN+rVV10": {"on_each_member's_sign": {"agree": 6, "disagree": 0}, "on_each_pair's_order": {"agree": 12, "disagree": 0, "too_close_to_tell": 3}, "mean_difference": -0.432, "mean_absolute_difference_as_percent_of_the_mean_size": 15.9, "mean_absolute_difference_in_changes_between_members_as_percent_of_their_mean_size": 12.4}, "LDA against r²SCAN+rVV10": {"on_each_member's_sign": {"agree": 6, "disagree": 0}, "on_each_pair's_order": {"agree": 13, "disagree": 0, "too_close_to_tell": 2}, "mean_difference": -0.255, "mean_absolute_difference_as_percent_of_the_mean_size": 9.4, "mean_absolute_difference_in_changes_between_members_as_percent_of_their_mean_size": 15.6}, "HSE06 against r²SCAN+rVV10": {"on_each_member's_sign": {"agree": 6, "disagree": 0}, "on_each_pair's_order": {"agree": 13, "disagree": 0, "too_close_to_tell": 2}, "mean_difference": 0.805, "mean_absolute_difference_as_percent_of_the_mean_size": 29.6, "mean_absolute_difference_in_changes_between_members_as_percent_of_their_mean_size": 18.8}}}, {"quantity": "the barrier to uniform reversal by the layered hexagonal structure, in meV per formula unit", "methods_and_checks": ["DFT, from structures that the learned potential PET-MAD proposed. Each semilocal functional has its own relaxations, and any other method is a single point on those of r²SCAN+rVV10. A barrier is its top over the starting state, so it leaves out the larger climb from any lower structure on the way. Barriers have no measured values. The nearest checks against measurements follow, for r²SCAN+rVV10. The steepest slope of a uniform reversal's energy against its polarisation, in stress-free cells, against alloy films' coercive fields: 4.0 times as large on 9 values (mark 50%). This missed our marks. In clamped AlScN it's 6 times. Films switch by nuclei and moving walls. That slope's relative changes, against those of coercive fields: the changes are 39% off; 12 of 14 go the right way. This met our marks."], "members": [{"member": "n = 0 (Ga36Sc12N48)", "r²SCAN+rVV10": 268.2, "r²SCAN": 278.8, "PBEsol": 248.3, "LDA": 252.1, "HSE06": 276.1}, {"member": "n = 1 (Ga35Sc12YN48)", "r²SCAN+rVV10": 257.9, "r²SCAN": 268.5, "PBEsol": 237.2, "LDA": 240.7, "HSE06": 265.8}, {"member": "n = 2 (Ga34Sc12Y2N48)", "r²SCAN+rVV10": 243.5, "r²SCAN": 254.0, "PBEsol": 221.7, "LDA": 224.7, "HSE06": 251.0}, {"member": "n = 4 (Ga32Sc12Y4N48)", "r²SCAN+rVV10": 219.8, "r²SCAN": 229.7, "PBEsol": 198.4, "LDA": 201.2, "HSE06": 226.4}, {"member": "n = 6 (Ga30Sc12Y6N48)", "r²SCAN+rVV10": 188.6, "r²SCAN": 198.1, "PBEsol": 167.0, "LDA": 168.3, "HSE06": 194.9}, {"member": "n = 8 (Ga28Sc12Y8N48)", "r²SCAN+rVV10": 164.7, "r²SCAN": 174.2, "PBEsol": 143.1, "LDA": 143.6, "HSE06": 170.5}], "agreement": {"margin": 2.0, "all methods": {"on_each_member's_sign": {"agree": 6, "disagree": 0}, "on_each_pair's_order": {"agree": 15, "disagree": 0}}, "r²SCAN against r²SCAN+rVV10": {"on_each_member's_sign": {"agree": 6, "disagree": 0}, "on_each_pair's_order": {"agree": 15, "disagree": 0}, "mean_difference": 10.1, "mean_absolute_difference_as_percent_of_the_mean_size": 4.5, "mean_absolute_difference_in_changes_between_members_as_percent_of_their_mean_size": 1.3}, "PBEsol against r²SCAN+rVV10": {"on_each_member's_sign": {"agree": 6, "disagree": 0}, "on_each_pair's_order": {"agree": 15, "disagree": 0}, "mean_difference": -21.2, "mean_absolute_difference_as_percent_of_the_mean_size": 9.5, "mean_absolute_difference_in_changes_between_members_as_percent_of_their_mean_size": 1.7}, "LDA against r²SCAN+rVV10": {"on_each_member's_sign": {"agree": 6, "disagree": 0}, "on_each_pair's_order": {"agree": 15, "disagree": 0}, "mean_difference": -18.7, "mean_absolute_difference_as_percent_of_the_mean_size": 8.3, "mean_absolute_difference_in_changes_between_members_as_percent_of_their_mean_size": 4.6}, "HSE06 against r²SCAN+rVV10": {"on_each_member's_sign": {"agree": 6, "disagree": 0}, "on_each_pair's_order": {"agree": 15, "disagree": 0}, "mean_difference": 7.0, "mean_absolute_difference_as_percent_of_the_mean_size": 3.1, "mean_absolute_difference_in_changes_between_members_as_percent_of_their_mean_size": 2.2}}}, {"quantity": "the barrier on the lowest free path found, in meV per formula unit", "methods_and_checks": ["DFT, from structures that the learned potential PET-MAD proposed. Each semilocal functional has its own relaxations, and any other method is a single point on those of r²SCAN+rVV10. A barrier is its top over the starting state, so it leaves out the larger climb from any lower structure on the way. On a free path the rows of atoms needn't reverse in step, so its barrier depends on the cell's size. The main method is r²SCAN+rVV10. The other methods have only the saddle that is highest in the main one. Barriers have no measured values. The nearest checks against measurements follow, for r²SCAN+rVV10. The steepest slope of a uniform reversal's energy against its polarisation, in stress-free cells, against alloy films' coercive fields: 4.0 times as large on 9 values (mark 50%). This missed our marks. In clamped AlScN it's 6 times. Films switch by nuclei and moving walls. That slope's relative changes, against those of coercive fields: the changes are 39% off; 12 of 14 go the right way. This met our marks."], "members": [{"member": "n = 0 (Ga36Sc12N48)", "r²SCAN+rVV10": 95.4, "r²SCAN": 90.7, "PBEsol": 88.7, "LDA": 94.4, "HSE06": 88.1}, {"member": "n = 1 (Ga35Sc12YN48)", "r²SCAN+rVV10": 93.0, "r²SCAN": 88.8, "PBEsol": 87.1, "LDA": 92.2, "HSE06": 86.1}, {"member": "n = 2 (Ga34Sc12Y2N48)", "r²SCAN+rVV10": 86.4, "r²SCAN": 82.1, "PBEsol": 79.8, "LDA": 85.0, "HSE06": 79.3}, {"member": "n = 4 (Ga32Sc12Y4N48)", "r²SCAN+rVV10": 77.5, "r²SCAN": 73.8, "PBEsol": 71.8, "LDA": 76.7, "HSE06": 71.7}, {"member": "n = 6 (Ga30Sc12Y6N48)", "r²SCAN+rVV10": 69.7, "r²SCAN": 65.7, "PBEsol": 64.4, "LDA": 68.5, "HSE06": 63.4}, {"member": "n = 8 (Ga28Sc12Y8N48)", "r²SCAN+rVV10": 60.6, "r²SCAN": 58.0, "PBEsol": 55.7, "LDA": 58.4, "HSE06": 56.3}], "agreement": {"margin": 2.0, "all methods": {"on_each_member's_sign": {"agree": 6, "disagree": 0}, "on_each_pair's_order": {"agree": 14, "disagree": 0, "too_close_to_tell": 1}}, "r²SCAN against r²SCAN+rVV10": {"on_each_member's_sign": {"agree": 6, "disagree": 0}, "on_each_pair's_order": {"agree": 14, "disagree": 0, "too_close_to_tell": 1}, "mean_difference": -3.92, "mean_absolute_difference_as_percent_of_the_mean_size": 4.9, "mean_absolute_difference_in_changes_between_members_as_percent_of_their_mean_size": 4.9}, "PBEsol against r²SCAN+rVV10": {"on_each_member's_sign": {"agree": 6, "disagree": 0}, "on_each_pair's_order": {"agree": 14, "disagree": 0, "too_close_to_tell": 1}, "mean_difference": -5.85, "mean_absolute_difference_as_percent_of_the_mean_size": 7.3, "mean_absolute_difference_in_changes_between_members_as_percent_of_their_mean_size": 5.2}, "LDA against r²SCAN+rVV10": {"on_each_member's_sign": {"agree": 6, "disagree": 0}, "on_each_pair's_order": {"agree": 15, "disagree": 0}, "mean_difference": -1.23, "mean_absolute_difference_as_percent_of_the_mean_size": 1.5, "mean_absolute_difference_in_changes_between_members_as_percent_of_their_mean_size": 3.6}, "HSE06 against r²SCAN+rVV10": {"on_each_member's_sign": {"agree": 6, "disagree": 0}, "on_each_pair's_order": {"agree": 14, "disagree": 0, "too_close_to_tell": 1}, "mean_difference": -6.28, "mean_absolute_difference_as_percent_of_the_mean_size": 7.8, "mean_absolute_difference_in_changes_between_members_as_percent_of_their_mean_size": 7.7}}}, {"quantity": "the polarisation that reverses by the layered hexagonal structure, in μC/cm²", "methods_and_checks": ["DFT, from structures that the learned potential PET-MAD proposed. Each semilocal functional has its own relaxations, and any other method is a single point on those of r²SCAN+rVV10. The nearest checks against measurements follow, for r²SCAN+rVV10. The polarisation, against the remanent one of AlScN, AlBN, AlYN, AlGdN, GaScN and ZnMgO films: 7% off on 15 values (mark 10%); the changes are 37% off; 6 of 6 go the right way. This met our marks."], "members": [{"member": "n = 0 (Ga36Sc12N48)", "r²SCAN+rVV10": 121.4, "r²SCAN": 121.1, "PBEsol": 121.5, "LDA": 123.7}, {"member": "n = 1 (Ga35Sc12YN48)", "r²SCAN+rVV10": 119.9, "r²SCAN": 119.7, "PBEsol": 119.9, "LDA": 122.1}, {"member": "n = 2 (Ga34Sc12Y2N48)", "r²SCAN+rVV10": 117.4, "r²SCAN": 117.3, "PBEsol": 117.5, "LDA": 119.4}, {"member": "n = 4 (Ga32Sc12Y4N48)", "r²SCAN+rVV10": 112.8, "r²SCAN": 112.9, "PBEsol": 113.0, "LDA": 114.7}, {"member": "n = 6 (Ga30Sc12Y6N48)", "r²SCAN+rVV10": 106.8, "r²SCAN": 107.3, "PBEsol": 106.9, "LDA": 108.1}, {"member": "n = 8 (Ga28Sc12Y8N48)", "r²SCAN+rVV10": 103.2, "r²SCAN": 103.8, "PBEsol": 103.2, "LDA": 104.2}], "agreement": {"margin": 0.3, "all methods": {"on_each_member's_sign": {"agree": 6, "disagree": 0}, "on_each_pair's_order": {"agree": 15, "disagree": 0}}, "r²SCAN against r²SCAN+rVV10": {"on_each_member's_sign": {"agree": 6, "disagree": 0}, "on_each_pair's_order": {"agree": 15, "disagree": 0}, "mean_difference": 0.1, "mean_absolute_difference_as_percent_of_the_mean_size": 0.3, "mean_absolute_difference_in_changes_between_members_as_percent_of_their_mean_size": 5.0}, "PBEsol against r²SCAN+rVV10": {"on_each_member's_sign": {"agree": 6, "disagree": 0}, "on_each_pair's_order": {"agree": 15, "disagree": 0}, "mean_difference": 0.0833, "mean_absolute_difference_as_percent_of_the_mean_size": 0.1, "mean_absolute_difference_in_changes_between_members_as_percent_of_their_mean_size": 1.0}, "LDA against r²SCAN+rVV10": {"on_each_member's_sign": {"agree": 6, "disagree": 0}, "on_each_pair's_order": {"agree": 15, "disagree": 0}, "mean_difference": 1.78, "mean_absolute_difference_as_percent_of_the_mean_size": 1.6, "mean_absolute_difference_in_changes_between_members_as_percent_of_their_mean_size": 6.9}}}]}